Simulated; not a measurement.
{"formula": "Cs2RbIrBr6", "space_group": "Fm-3m", "property": "Mössbauer parameters", "of": {"nucleus": "193Ir"}, "method": {"name": "r²SCAN+rVV10", "program": "dft", "known_error": "In our tests its isomer shifts missed 7 measured ones by 0.12 mm/s on average, of a range of 2.5, but none was in an alloy."}, "notes": ["The parameters are for atoms at rest. They are calculated with harder PAW data than usual. Velocities are for the γ ray of 73 keV.", "The isomer shift is against Ir metal, from the density at the nucleus by a straight line that is fitted to the measured shifts of 7 sites. So few sites make the known error itself unsure, and five of them are complex ions, which we calculated in salts of our own choice.", "The values leave out spin–orbit coupling.", "The remaining notes are on the crystal's structure and ground state.", "In our tests on compounds of Rh, Ir, Pd, Pt or Au with oxygen or a halogen, the gap in r²SCAN+rVV10 was typically 30 to 50% narrower than HSE06's, which may itself be too wide.", "With spin–orbit coupling a gap in r²SCAN+rVV10 is usually too narrow, so it needn't be nearer the real one than the gap without."], "structure": {"cell": {"a": 11.262}, "sites": [["Cs", "8c", 0.25, 0.25, 0.25], ["Rb", "4a", 0, 0, 0], ["Ir", "4b", 0.5, 0.5, 0.5], ["Br", "24e", 0.2791, 0, 0]], "relaxed_in": "r²SCAN+rVV10", "starting_structure": "a calculated one from the Alexandria database"}, "values": {"sites": {"Ir": {"isomer_shift_mm_per_s": -1.98, "quadrupole_splitting_mm_per_s": 0}}}, "ground_state": {"method": "r²SCAN+rVV10", "program": "dft", "energy_above_hull_meV_per_atom": 34, "magnetic_order": "none"}, "notes_on_the_results": {"notes": ["By Löwdin's projections, Ir's d orbitals hold 7.78 electrons. These counts move charge from anions to cations, so they compare only between sites with like neighbours, and to about 0.03 electron."]}, "run_times": {"this_property": ["r²SCAN+rVV10 single point with electric field gradients (10 atoms, 5×5×5 k-mesh, 800 eV cutoff): 45 s on 4 vCPUs (Intel Xeon).", "r²SCAN+rVV10 single point (10 atoms, 5×5×5 k-mesh): 21 s on 4 vCPUs (Intel Xeon).", "Together these used 4.4 vCPU-minutes."]}}